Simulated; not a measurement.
{"formula": "Rb2NaBiCl6", "space_group": "P2_1/c", "property": "orbital make-up of the electronic states", "method": {"name": "r²SCAN+rVV10, with Löwdin's projections of the states", "program": "our DFT code", "known_error": "In our tests on 61 crystals, our DFT code and VASP agreed within 0.05 eV on a centre and 1 point on a share nine times in ten, but another choice of orbitals often changes a share by 10 to 60% of itself, and typically moves a centre by 0.1 eV, or by 0.3 for an early metal's d and 0.7 for a metal's p."}, "notes": ["Our DFT code projects the states on free atoms' orbitals, made orthogonal by Löwdin's method, and our own script averages over energy, so counts and shares are approximate.", "A shell's centre is the mean energy of the middle 80% of its filled states, over all its element's atoms, and its marks are the means around their 10% and 90% points. Its count includes its share of the bonds, so a formally empty shell has one too.", "Energies are from the valence-band top, and states are counted down to −17 eV. A shell may have gaps between its marks, so its centre is a mean and needn't be a level. Weight in a distant band can pull a mark far out, and the centre too.", "The shares of the highest filled and the lowest empty state are means over any states that are degenerate with them. Those within 0.3 eV can differ, since a flatter band nearby can outweigh that state.", "The rest of the states lies in shells that aren't named, such as most elements' outer s, or in no orbital, as between the atoms. Most metals' empty p shells aren't projected on, so their neighbours' counts and shares take in part of that weight.", "These states are calculated without spin–orbit coupling, which would split Bi 6p and Rb 4p.", "The remaining notes are on the crystal's structure and ground state.", "Without spin–orbit coupling, the gap in r²SCAN+rVV10 of a compound of Pb, Bi or Po can be far wider than the real one, as it is in PbTe and Bi₂Te₃.", "With spin–orbit coupling a gap in r²SCAN+rVV10 is usually too narrow, so it needn't be nearer the real one than the gap without."], "caution": "The crystal's structure or ground state is in some doubt; see the notes after the results.", "values": {"filled_shells": {"Rb 4p": {"electrons_per_atom": 6.0, "centre_eV": -8.76, "lower_mark_eV": -8.8, "upper_mark_eV": -8.7}, "Bi 6s": {"electrons_per_atom": 2.0, "centre_eV": -8.6, "lower_mark_eV": -12.8, "upper_mark_eV": -0.8}, "Bi 6p": {"electrons_per_atom": 1.8, "centre_eV": null, "lower_mark_eV": null, "upper_mark_eV": -2.9}, "Cl 3p": {"electrons_per_atom": 5.6, "centre_eV": -1.42, "lower_mark_eV": -2.9, "upper_mark_eV": -0.7}}, "shares_within_0.3_eV_of_the_valence_band_top_percent": {"Cl 3p": 84, "Bi 6s": 15, "the rest": 1}, "shares_within_0.3_eV_of_the_conduction_band_bottom_percent": {"Bi 6p": 61, "Cl 3p": 19, "the rest": 20}, "shares_of_the_highest_filled_state_percent": {"Cl 3p": 83, "Bi 6s": 16, "the rest": 1}, "shares_of_the_lowest_empty_state_percent": {"Bi 6p": 60, "Cl 3p": 16, "the rest": 24}}, "structure": {"cell": {"a": 7.317, "b": 7.653, "c": 12.843, "beta": 124.32}, "sites": [["Rb", "4e", 0.2293, 0.0663, 0.7498], ["Na", "2a", 0, 0, 0], ["Bi", "2d", 0.5, 0, 0.5], ["Cl", "4e", 0.1574, 0.197, 0.4594], ["Cl", "4e", 0.2671, 0.7032, 0.4612], ["Cl", "4e", 0.3296, 0.0121, 0.2509]], "relaxed_in": "r²SCAN+rVV10", "starting_structure": "a calculated one from the Alexandria database"}, "ground_state": {"method": "r²SCAN+rVV10", "program": "our DFT code", "energy_above_hull_meV_per_atom": 8, "magnetic_order": "none"}, "notes_on_the_results": {"notes": ["Part of Bi 6p lies far down, among the s bands, which pull its lower mark down to −13.8 eV, and can pull its centre too, which comes out at −4.52 eV, so neither is given as a value.", "The highest energy at which Rb 4p holds most of the states is −8.67 eV, and the next band begins 5.15 eV above that.", "The remaining notes are on the crystal's structure and ground state.", "Learned potentials relaxed some other structures of this formula and put them higher, and DFT didn't calculate them, so one may still be lower."]}, "run_times": {"this_property": ["Our DFT code, r²SCAN+rVV10 single point with density of states (20 atoms, 48 k-points, 384-point k-mesh for the density of states): 1.7 min on 16 vCPUs (Intel Xeon)."]}}